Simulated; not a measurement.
{"formula": "AgGaSn", "space_group": "P4/nmm", "property": "Bader charges", "method": {"name": "r²SCAN, with Bader's analysis of the density", "program": "our DFT code", "known_error": "In our tests on over 100 crystals, our DFT code's and VASP's mean charges of an element differed by 0.01 e in the median, and by about 0.3 e at most, in perchlorates, where our DFT code's match a calculation with all the electrons."}, "notes": ["A Bader charge is not an oxidation state: in a salt it's usually smaller, and in an alloy it also counts how the atoms share the space.", "Our own script averages the atoms' charges, and gives any maximum of the density on a bond between two like atoms of a non-metal or metalloid to those atoms.", "Electrons between the atoms, as in an electride, count as an atom's unless the density has a maximum there.", "The values leave out spin–orbit coupling.", "The remaining notes are on the crystal's structure and ground state.", "r²SCAN puts grey tin, the reference for Sn, about 0.1 eV per atom too far below white tin, the metal (against the real difference in Mehl et al., arXiv:2010.07168). So a metal's formation energy can be about 0.1 eV too high for each Sn atom, as our fit to measured intermetallics also finds, with a wide scatter. That changes its energy above the hull only where elemental Sn is a competing phase."], "structure": {"origin_choice": 2, "cell": {"a": 4.041, "c": 7.642}, "sites": [["Ag", "2c", 0.25, 0.25, 0.2444], ["Ga", "2a", 0.75, 0.25, 0], ["Sn", "2c", 0.25, 0.25, 0.6199]], "relaxed_in": "r²SCAN", "starting_structure": "a calculated one from the Alexandria database"}, "values": {"mean_charges_e": {"Ag": -0.38, "Ga": 0.18, "Sn": 0.2}, "mean_basin_volumes_Å3": {"Ag": 20.1, "Ga": 17.4, "Sn": 24.9}}, "ground_state": {"method": "r²SCAN", "program": "our DFT code", "energy_above_hull_meV_per_atom": 135, "magnetic_order": "none"}, "run_times": {"this_property": ["Our DFT code, r²SCAN single point with Bader charges (6 atoms, 720 k-points): 22 s on 4 vCPUs (Intel Xeon)."]}}